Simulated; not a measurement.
{"material": "amorphous LaTaO₄ on monolayer MoSe₂", "family": "amorphous insulators on monolayer channels", "design": {"channel": "MoSe2", "host": "La", "guest": "Ta", "share": 0.5, "nitrogen": 0}, "what": "one periodic stack of amorphous LaTaO₄ and monolayer MoSe₂, with two interfaces", "formula": "La19Mo12Ta19H8O80Se24", "method": "A stack is periodic, with one perfect trigonal prismatic sheet of 12 formula units between the two faces of a film of the insulator. The film was melted and quenched alone by the learned potential PET-MAD, with every mass set to 25 u, and four hydrogens on each face, which extra anions balance (two H₂O in an oxide). Restraints kept it within 21 Å, the anions apart, and each hydrogen on an anion near its face. That potential, with D3's dispersion, laid the sheet on the film and set the stack's height. Then r²SCAN+rVV10 relaxed its atoms for up to about eight steps at Γ, and r²SCAN at one other k-point lined up the sheet and the film's middle by the potentials at their atoms. The insulator's edges are medians over 6 cells of the glass alone, which PET-MAD quenched and r²SCAN relaxed. They are from PBE0 with 1/ε∞ of exact exchange, in one snapshot of PET-MAD's zero-point and 300 K vibrations. The sheet is cut from the 2H crystal, as r²SCAN+rVV10 relaxes that. Its edges are the free sheet's in HSE06, each moved as spin–orbit coupling moves r²SCAN's. The code is our DFT code, but for the crystal, the spin–orbit shifts and the glass's ε∞, which are VASP's.", "check_against_measurements": {"summary": "This method failed its check, against 20 barriers for holes by photoemission on MoS₂ and WS₂ of one or more layers. A change of insulator was 1.31 eV off (root mean square), where 0.5 was allowed and predicting no change gives 1.28. The values were 1.0 eV off, and the worst, one each of TiO₂ and ZnO, 2.5 eV. Three changes of channel on silica were 0.95 eV off, against 0.57. Six conduction edges by internal photoemission were from 0.4 eV too low to 1.4 eV too high. These figures are from before hydrogen was tethered to the anions in the melt. The channel's gap, which the barrier for electrons subtracts, is unchecked, as are the density, the permittivity and the bonds.", "properties": {}}, "caveats": ["The barriers rest on the dipoles of the film's faces, which the potential and the assumed amount of hydrogen set, and the standard errors leave that out. The potential feels no long-range field, and nothing keeps a film unpolarised. So a stack's barriers are for the film's middle, between faces whose own can differ by 2 eV. An insulator that is grown on a sheet may meet it quite differently, and its screening of the sheet's gap isn't included.", "A stack has a gap if r²SCAN gives it over 0.3 eV at its one k-point. The others are averaged in, and the mean is unsound if they are the majority.", "By our own rule, a cell is partly crystallised if its cations' strongest Bragg peak is over half a perfect crystal's. Glassy ones have 0.15 to 0.4 of it, and some lie between.", "The hybrid's gaps of these glasses can miss those of real films by about 2 eV either way. Silica's is 9.9 eV against a measured 8.9 (Afanas'ev and Stesmans, 2000).", "The quick quench leaves defects in some films, such as molecules of water, or silicon with under four anions."], "this_stack": {"electron_barrier_ev": 2.634, "hole_barrier_ev": 1.364, "r2scan_gap_at_one_k_point_ev": 1.991}, "mean_of_all_stacks": {"electron_barrier_ev": 2.312, "hole_barrier_ev": 1.686, "percent_with_a_gap": 100.0}, "partly_crystallised": false, "strongest_bragg_peak_of_the_cations": 0.207, "closest_pair_across_without_hydrogen": {"atoms": "Se–O", "angstrom": 3.19}, "hydrogens_on_no_anion": 0, "oxygens_with_two_or_more_hydrogens": 2, "quench_ps": 14.7, "structure_from_learned_potential": {"lattice_angstrom": [[11.46, 0.0, 0.0], [-5.73, 9.924, 0.0], [0.0, 0.0, 25.596]], "sites_fractional": [["Mo", 0.1631, 0.6684, 0.0531], ["Se", 0.8324, 0.3358, 0.987], ["Se", 0.8291, 0.3327, 0.1169], ["Mo", 0.3298, 0.0012, 0.052], ["Se", 0.9965, 0.6666, 0.988], ["Se", 0.9959, 0.6692, 0.117], ["Mo", 0.1617, 0.1659, 0.0525], ["Se", 0.8294, 0.8321, 0.9866], ["Se", 0.83, 0.8352, 0.1163], ["Mo", 0.3304, 0.5026, 0.0535], ["Se", 0.9983, 0.1692, 0.9869], ["Se", 0.9949, 0.1651, 0.1164], ["Mo", 0.4953, 0.8331, 0.0514], ["Se", 0.164, 0.5025, 0.9891], ["Se", 0.1621, 0.5004, 0.1182], ["Mo", 0.4987, 0.3347, 0.0526], ["Se", 0.1623, 0.0007, 0.9876], ["Se", 0.1629, 0.0004, 0.117], ["Mo", 0.6634, 0.6677, 0.0522], ["Se", 0.3302, 0.335, 0.9897], ["Se", 0.33, 0.3334, 0.1171], ["Mo", 0.8315, 0.0002, 0.0506], ["Se", 0.4956, 0.6665, 0.9876], ["Se", 0.4979, 0.6697, 0.1173], ["Mo", 0.6645, 0.1692, 0.0511], ["Se", 0.3283, 0.8334, 0.9874], ["Se", 0.3306, 0.8358, 0.1166], ["Mo", 0.8301, 0.5006, 0.0526], ["Se", 0.4978, 0.1689, 0.9876], ["Se", 0.4972, 0.1671, 0.1166], ["Mo", 0.9961, 0.8343, 0.0519], ["Se", 0.6643, 0.5008, 0.9878], ["Se", 0.6638, 0.5015, 0.1172], ["Mo", 0.9965, 0.3335, 0.0525], ["Se", 0.6631, 0.0004, 0.9865], ["Se", 0.6641, 0.0013, 0.1134], ["O", 0.4269, 0.8353, 0.2395], ["La", 0.2783, 0.3307, 0.8638], ["O", 0.0516, 0.4579, 0.6754], ["O", 0.8014, 0.411, 0.4187], ["Ta", 0.9857, 0.0613, 0.2811], ["O", 0.1928, 0.3074, 0.6967], ["O", 0.6473, 0.3057, 0.6127], ["O", 0.2274, 0.4311, 0.7896], ["O", 0.3741, 0.4141, 0.3438], ["Ta", 0.8922, 0.1766, 0.5251], ["O", 0.1801, 0.6824, 0.2774], ["O", 0.4333, 0.005, 0.4778], ["La", 0.8299, 0.4048, 0.6965], ["O", 0.6789, 0.0778, 0.409], ["O", 0.9737, 0.5406, 0.3452], ["La", 0.4992, 0.6947, 0.5943], ["O", 0.5937, 0.5011, 0.5689], ["O", 0.7215, 0.1561, 0.6758], ["La", 0.0347, 0.5622, 0.4382], ["O", 0.5125, 0.8859, 0.6973], ["O", 0.6828, 0.9997, 0.233], ["O", 0.679, 0.5712, 0.4515], ["O", 0.4904, 0.493, 0.7566], ["O", 0.3516, 0.2486, 0.5948], ["Ta", 0.509, 0.503, 0.4965], ["O", 0.9016, 0.8131, 0.7119], ["La", 0.5469, 0.8607, 0.4479], ["O", 0.0568, 0.1814, 0.5429], ["Ta", 0.781, 0.4127, 0.3456], ["O", 0.2582, 0.5835, 0.6051], ["O", 0.2261, 0.797, 0.5979], ["O", 0.943, 0.6, 0.7453], ["O", 0.8743, 0.7844, 0.5798], ["O", 0.4443, 0.2297, 0.688], ["O", 0.466, 0.0472, 0.591], ["O", 0.0836, 0.924, 0.6279], ["O", 0.1217, 0.8559, 0.8173], ["O", 0.4241, 0.4784, 0.6524], ["O", 0.9383, 0.7928, 0.3654], ["O", 0.9396, 0.5092, 0.8509], ["O", 0.9246, 0.5196, 0.233], ["La", 0.6447, 0.0727, 0.3217], ["O", 0.1899, 0.9284, 0.5314], ["Ta", 0.9023, 0.8819, 0.6487], ["O", 0.0873, 0.3398, 0.3543], ["O", 0.8163, 0.2957, 0.3044], ["Ta", 0.1112, 0.914, 0.3935], ["O", 0.1189, 0.12, 0.8229], ["Ta", 0.6903, 0.9719, 0.6818], ["O", 0.4334, 0.0411, 0.2882], ["O", 0.9497, 0.3185, 0.7738], ["La", 0.1918, 0.349, 0.6049], ["O", 0.0443, 0.2205, 0.245], ["O", 0.696, 0.8118, 0.4095], ["O", 0.2902, 0.0878, 0.4061], ["O", 0.8423, 0.0384, 0.3229], ["La", 0.7008, 0.7222, 0.7613], ["La", 0.9407, 0.1206, 0.4059], ["O", 0.1545, 0.0435, 0.7288], ["O", 0.3785, 0.2428, 0.7964], ["O", 0.4365, 0.5391, 0.4337], ["La", 0.8223, 0.7882, 0.4838], ["O", 0.4653, 0.3192, 0.4823], ["O", 0.7386, 0.5371, 0.3159], ["La", 0.0471, 0.4298, 0.2776], ["La", 0.2945, 0.9989, 0.6688], ["O", 0.1647, 0.6341, 0.8064], ["Ta", 0.3262, 0.47, 0.7253], ["O", 0.6972, 0.161, 0.524], ["Ta", 0.6764, 0.1574, 0.5986], ["O", 0.5903, 0.2623, 0.3576], ["Ta", 0.326, 0.8493, 0.3012], ["O", 0.1904, 0.8996, 0.3236], ["O", 0.4801, 0.5113, 0.8729], ["O", 0.9207, 0.0512, 0.6595], ["O", 0.9522, 0.2959, 0.471], ["O", 0.3319, 0.0971, 0.8771], ["O", 0.1832, 0.2742, 0.4383], ["O", 0.6971, 0.8036, 0.6579], ["O", 0.0976, 0.3712, 0.8785], ["O", 0.317, 0.619, 0.7055], ["La", 0.2374, 0.1521, 0.4978], ["O", 0.5195, 0.7361, 0.8029], ["La", 0.6175, 0.6124, 0.3716], ["O", 0.2184, 0.7782, 0.7004], ["Ta", 0.3572, 0.9195, 0.5405], ["La", 0.3622, 0.8044, 0.7711], ["O", 0.0326, 0.9816, 0.445], ["O", 0.3547, 0.4637, 0.537], ["O", 0.6576, 0.9771, 0.6037], ["La", 0.359, 0.1842, 0.3299], ["O", 0.8766, 0.2508, 0.5918], ["Ta", 0.0577, 0.4468, 0.8231], ["O", 0.9764, 0.6746, 0.5129], ["Ta", 0.1638, 0.6319, 0.6529], ["La", 0.6035, 0.2242, 0.4522], ["O", 0.4333, 0.8438, 0.3537], ["Ta", 0.9778, 0.667, 0.8106], ["Ta", 0.2522, 0.4215, 0.3941], ["O", 0.1086, 0.0889, 0.3349], ["O", 0.413, 0.7948, 0.5301], ["O", 0.8127, 0.0086, 0.4912], ["O", 0.3601, 0.0106, 0.7631], ["Ta", 0.5253, 0.3383, 0.7463], ["Ta", 0.0408, 0.7681, 0.5747], ["O", 0.5984, 0.7061, 0.515], ["O", 0.1454, 0.7954, 0.4272], ["O", 0.9601, 0.9086, 0.2463], ["La", 0.0049, 0.1474, 0.7495], ["O", 0.6691, 0.3294, 0.7689], ["O", 0.7683, 0.9671, 0.7471], ["O", 0.2267, 0.5656, 0.4136], ["Ta", 0.5179, 0.3797, 0.6244], ["O", 0.6426, 0.4662, 0.6882], ["O", 0.8309, 0.689, 0.8221], ["O", 0.9955, 0.6244, 0.6238], ["La", 0.9749, 0.7197, 0.2831], ["Ta", 0.2227, 0.0413, 0.793], ["H", 0.3784, 0.7532, 0.2198], ["H", 0.5862, 0.9315, 0.2264], ["H", 0.7179, 0.0412, 0.1994], ["H", 0.8405, 0.4636, 0.2153], ["H", 0.4914, 0.6665, 0.8298], ["H", 0.4291, 0.1453, 0.8747], ["H", 0.3068, 0.0455, 0.9095], ["H", 0.5688, 0.5583, 0.8897]]}, "structure_after_r2scan": {"lattice_angstrom": [[11.46, 0.0, 0.0], [-5.73, 9.924, 0.0], [0.0, 0.0, 25.596]], "sites_fractional": [["Mo", 0.1082, 0.6942, 0.0546], ["Se", 0.7767, 0.3626, 0.9891], ["Se", 0.7763, 0.361, 0.119], ["Mo", 0.2761, 0.0293, 0.0542], ["Se", 0.9425, 0.6943, 0.9892], ["Se", 0.9431, 0.6964, 0.1197], ["Mo", 0.1083, 0.1943, 0.0542], ["Se", 0.7763, 0.8613, 0.9887], ["Se", 0.7766, 0.8614, 0.1184], ["Mo", 0.2757, 0.5292, 0.0536], ["Se", 0.9425, 0.1949, 0.9886], ["Se", 0.9418, 0.1943, 0.1188], ["Mo", 0.4423, 0.8612, 0.0538], ["Se", 0.1085, 0.5288, 0.9887], ["Se", 0.1096, 0.5278, 0.1192], ["Mo", 0.4439, 0.3626, 0.0545], ["Se", 0.1095, 0.0288, 0.9889], ["Se", 0.1092, 0.0284, 0.1192], ["Mo", 0.6093, 0.6948, 0.0538], ["Se", 0.2763, 0.3615, 0.99], ["Se", 0.2755, 0.362, 0.1189], ["Mo", 0.7759, 0.0282, 0.0535], ["Se", 0.4429, 0.6951, 0.9885], ["Se", 0.4424, 0.6949, 0.1187], ["Mo", 0.6095, 0.1958, 0.0539], ["Se", 0.2745, 0.8606, 0.9897], ["Se", 0.276, 0.8619, 0.1192], ["Mo", 0.7769, 0.529, 0.0547], ["Se", 0.4435, 0.1967, 0.9894], ["Se", 0.443, 0.1955, 0.1193], ["Mo", 0.9433, 0.8617, 0.0538], ["Se", 0.6111, 0.5285, 0.9896], ["Se", 0.6099, 0.5293, 0.1195], ["Mo", 0.943, 0.3615, 0.0538], ["Se", 0.609, 0.0286, 0.9887], ["Se", 0.6082, 0.0284, 0.118], ["O", 0.4845, 0.8433, 0.2495], ["La", 0.2954, 0.3328, 0.8609], ["O", 0.0578, 0.447, 0.6669], ["O", 0.8182, 0.4042, 0.4163], ["Ta", 0.9944, 0.0545, 0.2773], ["O", 0.2052, 0.3069, 0.7024], ["O", 0.6566, 0.3001, 0.6155], ["O", 0.2441, 0.4381, 0.7934], ["O", 0.3822, 0.4025, 0.3399], ["Ta", 0.9052, 0.1758, 0.5225], ["O", 0.2108, 0.6842, 0.2773], ["O", 0.4612, 0.0033, 0.4765], ["La", 0.8394, 0.3923, 0.6951], ["O", 0.7029, 0.0813, 0.4045], ["O", 0.9921, 0.5296, 0.3427], ["La", 0.5126, 0.6876, 0.5927], ["O", 0.5979, 0.4957, 0.5738], ["O", 0.7323, 0.147, 0.6742], ["La", 0.0499, 0.5539, 0.4363], ["O", 0.5216, 0.871, 0.691], ["O", 0.7499, 0.0073, 0.2273], ["O", 0.6823, 0.5496, 0.45], ["O", 0.4911, 0.4624, 0.764], ["O", 0.361, 0.2425, 0.6031], ["Ta", 0.5173, 0.4913, 0.4975], ["O", 0.9185, 0.8087, 0.706], ["La", 0.5778, 0.8704, 0.4484], ["O", 0.0676, 0.181, 0.5454], ["Ta", 0.7951, 0.4086, 0.3437], ["O", 0.2721, 0.5789, 0.6025], ["O", 0.2384, 0.7885, 0.5936], ["O", 0.9573, 0.5906, 0.7416], ["O", 0.8918, 0.7877, 0.5746], ["O", 0.4605, 0.2204, 0.692], ["O", 0.4795, 0.0404, 0.5884], ["O", 0.1002, 0.9244, 0.6241], ["O", 0.1204, 0.8441, 0.8161], ["O", 0.4414, 0.4808, 0.659], ["O", 0.9805, 0.7625, 0.3832], ["O", 0.9482, 0.5004, 0.85], ["O", 0.9552, 0.5357, 0.2308], ["La", 0.668, 0.0688, 0.3182], ["O", 0.2096, 0.9313, 0.5304], ["Ta", 0.9196, 0.8833, 0.6438], ["O", 0.0934, 0.3211, 0.3516], ["O", 0.8256, 0.2948, 0.2977], ["Ta", 0.1536, 0.8991, 0.4075], ["O", 0.1358, 0.1159, 0.8231], ["Ta", 0.7021, 0.964, 0.679], ["O", 0.4474, 0.0332, 0.2861], ["O", 0.9681, 0.3099, 0.7754], ["La", 0.1916, 0.3453, 0.6099], ["O", 0.05, 0.2127, 0.24], ["O", 0.7115, 0.798, 0.4067], ["O", 0.3158, 0.0848, 0.4104], ["O", 0.8553, 0.0258, 0.3233], ["La", 0.7087, 0.6904, 0.7471], ["La", 0.9612, 0.1068, 0.4046], ["O", 0.1675, 0.0389, 0.729], ["O", 0.397, 0.2202, 0.8053], ["O", 0.4381, 0.511, 0.4338], ["La", 0.8373, 0.7714, 0.4779], ["O", 0.4808, 0.3072, 0.4891], ["O", 0.7637, 0.5435, 0.317], ["La", 0.0623, 0.4246, 0.2765], ["La", 0.3074, 0.996, 0.6662], ["O", 0.1724, 0.6304, 0.8064], ["Ta", 0.3426, 0.4701, 0.728], ["O", 0.712, 0.1598, 0.5215], ["Ta", 0.6885, 0.1536, 0.5961], ["O", 0.6039, 0.2653, 0.3548], ["Ta", 0.3531, 0.846, 0.3046], ["O", 0.218, 0.8926, 0.3338], ["O", 0.4832, 0.527, 0.8786], ["O", 0.9363, 0.051, 0.658], ["O", 0.973, 0.2968, 0.4692], ["O", 0.3246, 0.0361, 0.8767], ["O", 0.1926, 0.2589, 0.4359], ["O", 0.7133, 0.798, 0.6534], ["O", 0.1135, 0.3715, 0.8818], ["O", 0.3121, 0.6046, 0.7036], ["La", 0.2501, 0.1575, 0.5043], ["O", 0.5132, 0.6954, 0.7862], ["La", 0.6155, 0.591, 0.3707], ["O", 0.2268, 0.7721, 0.6964], ["Ta", 0.3731, 0.9132, 0.5368], ["La", 0.371, 0.7911, 0.7657], ["O", 0.0591, 0.9706, 0.4491], ["O", 0.3565, 0.4387, 0.5365], ["O", 0.6767, 0.9765, 0.6003], ["La", 0.3642, 0.1673, 0.3299], ["O", 0.8882, 0.2511, 0.5895], ["Ta", 0.0731, 0.4415, 0.8243], ["O", 0.9894, 0.6742, 0.5085], ["Ta", 0.173, 0.6268, 0.6486], ["La", 0.6133, 0.2234, 0.449], ["O", 0.4593, 0.8471, 0.3585], ["Ta", 0.9842, 0.6541, 0.8076], ["Ta", 0.2599, 0.4059, 0.3908], ["O", 0.121, 0.086, 0.3293], ["O", 0.4334, 0.7907, 0.529], ["O", 0.8301, 0.0067, 0.488], ["O", 0.3673, 0.997, 0.7607], ["Ta", 0.5363, 0.3177, 0.7523], ["Ta", 0.0562, 0.7681, 0.5705], ["O", 0.6093, 0.6911, 0.5132], ["O", 0.2047, 0.7923, 0.4411], ["O", 0.9733, 0.8964, 0.2479], ["La", 0.0122, 0.1308, 0.7507], ["O", 0.6869, 0.3147, 0.7702], ["O", 0.7762, 0.9534, 0.7441], ["O", 0.238, 0.5532, 0.4062], ["Ta", 0.5296, 0.3748, 0.6292], ["O", 0.6541, 0.4622, 0.6946], ["O", 0.8302, 0.6677, 0.8153], ["O", 0.0072, 0.623, 0.6194], ["La", 0.0017, 0.721, 0.2913], ["Ta", 0.2337, 0.0288, 0.7932], ["H", 0.4464, 0.7577, 0.232], ["H", 0.6552, 0.9356, 0.2229], ["H", 0.7738, 0.0657, 0.1972], ["H", 0.8642, 0.4794, 0.2187], ["H", 0.4924, 0.6385, 0.8172], ["H", 0.4207, 0.0943, 0.881], ["H", 0.294, 0.9619, 0.9011], ["H", 0.5798, 0.5779, 0.8815]]}, "definitions": "The barrier for holes is the channel's valence edge less the insulator's, and that for electrons is the insulator's conduction edge less the channel's. By our own rule, the glass's valence edge passes over one filled level for every 20 anions, which in oxides usually puts it 0.2 to 0.7 eV under the highest, and with nitrogen can put it further. Its conduction edge passes over up to as many empty levels that are spread over fewer than ten atoms.", "run_times": ["r²SCAN and HSE06 on the channel in our DFT code, 2 runs (3 to 12 atoms): 10 to 58 s each on 16 vCPUs (AMD EPYC).", "melt, quench and vibrations of the glass with PET-MAD, 6 runs (96 atoms): 707 to 2,110 s each on 4 vCPUs (AMD EPYC, Intel Xeon).", "r²SCAN relaxation of the glass in our DFT code, 6 runs (96 atoms): 249 to 568 s each on 16 vCPUs (AMD EPYC).", "levels of the glass in our DFT code, once with HSE06 and twice with dielectric-dependent PBE0, 6 runs (96 atoms): 239 to 573 s each on 16 vCPUs (AMD EPYC, Intel Xeon).", "melt and quench of the film with PET-MAD, 16 runs (126 atoms): 955 to 2,095 s each on 4 vCPUs (AMD EPYC, Intel Xeon).", "relaxation of the sheet on the film with PET-MAD and D3, 16 runs (162 atoms): 455 to 770 s each on 4 vCPUs (AMD EPYC).", "r²SCAN+rVV10 relaxation of the stack in our DFT code, 15 runs (162 atoms): 79 to 463 s each on 16 vCPUs (AMD EPYC, Intel Xeon).", "r²SCAN+rVV10 relaxation of the stack in our DFT code, with no result as it stopped with an error, 2 runs: 568 to 605 s each on 16 vCPUs (AMD EPYC)."]}